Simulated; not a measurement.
{"formula": "Fe2SiO4", "space_group": "Pmc2_1", "property": "relaxed structure and ground state", "method": {"name": "vdW-DF3-opt2", "program": "VASP 6.6.1", "in_general": "The crystal is relaxed with density functional theory in VASP, a plane-wave PAW code, using vdW-DF3-opt2, a nonlocal van der Waals functional, with spin. DFT starts from a learned potential's guess (PET-MAD or PET-OMat) where that lies near the starting structure, and from the starting structure too where the guess goes far. A few collinear magnetic orders are tried wherever a moment survives, and the relaxation keeps the starting symmetry unless such an order lowers it. All this is at 0 K, for perfectly ordered crystals, without zero-point energy, spin–orbit coupling or a Hubbard U. VASP gives the energies, forces and stresses, and our own optimiser moves the atoms and the cell, with the stress corrected for the finite cutoff.", "caveats": ["This functional's exchange is a GGA's, which makes a magnetic insulator's gap far too narrow, or closes it. In our test rev-vdW-DF2 gave NiCl₂ 1.0 eV, where HSE06 gave 4.2.", "The ground state's runs didn't search the filling of the open d or f shell, so a state of lower energy, perhaps with a gap, may have been missed."]}, "notes": ["This functional's exchange is a GGA's, which makes a magnetic insulator's gap far too narrow, or closes it. In our test rev-vdW-DF2 gave NiCl₂ 1.0 eV, where HSE06 gave 4.2."], "values": {"volume_Å3_per_atom": 10.6, "density_g_per_cm3": 4.56, "formation_energy_eV_per_atom": -1.793, "band_gap_eV": 0.0, "magnetic_order": "antiferromagnetic", "net_spin_moment_μB_per_formula_unit": 0.0, "largest_atomic_spin_moment_μB": 3.36}, "structure": {"cell": {"a": 5.836, "b": 4.957, "c": 10.261}, "sites": [["Fe", "2a", 0, 0.2308, 0], ["Fe", "2b", 0.5, 0.2662, 0.4542], ["Fe", "4c", 0.2207, 0.242, 0.7227], ["Si", "2a", 0, 0.3278, 0.3249], ["Si", "2b", 0.5, 0.1819, 0.1356], ["O", "2a", 0, 0.0016, 0.3296], ["O", "2a", 0, 0.4365, 0.1718], ["O", "2b", 0.5, 0.0432, 0.2827], ["O", "2b", 0.5, 0.4885, 0.6347], ["O", "4c", 0.2221, 0.4787, 0.393], ["O", "4c", 0.2795, 0.0288, 0.0631]], "relaxed_in": "vdW-DF3-opt2", "starting_structure": "a measured one from the Crystallography Open Database", "before_relaxation": {"space_group": "Pnma", "cell": {"a": 10.471, "b": 6.086, "c": 4.818}, "sites": [["Fe", "4a", 0, 0, 0], ["Fe", "4c", 0.22, 0.25, 0.4853], ["Si", "4c", 0.4025, 0.25, 0.9292], ["O", "4c", 0.0471, 0.25, 0.7076], ["O", "4c", 0.4072, 0.25, 0.2687], ["O", "8d", 0.1637, 0.5383, 0.2884]]}}, "measured": ["Measured at 293 K, in space group Pnma: a = 10.471 Å, b = 6.086 Å and c = 4.818 Å (Smyth, American Mineralogist 60, 1092, 1975; COD 9000469). The relaxed volume is 3.3% smaller. The relaxed crystal is less symmetric than the measured one: its cell's shape differs by strains of up to 4.0%, and its atoms are displaced by up to 0.19 Å."], "notes_on_the_results": {"notes": ["Relaxed Fe₂SiO₄: space group Pmc2_1, 28 atoms in the primitive cell, 10.60 Å³ per atom, 4.56 g/cm³", "The crystal began in space group Pnma with 28 atoms in the primitive cell, and lost some of that symmetry.", "Neighbours: Fe1 has 6 O at 2.02 to 2.23 Å [FeO₆ octahedron, uneven bonds, angles 71 to 108°]. Fe2 has 6 O at 2.03 to 2.25 Å [FeO₆ octahedron, uneven bonds, angles 70 to 106°]. Fe3 has 6 O at 2.08 to 2.24 Å and 1 Fe at 2.58 Å [FeO₆ octahedron, angles 72 to 112°]. Si1 and Si2 have 4 O at 1.62 to 1.67 Å [SiO₄ tetrahedron, angles 101 to 117°]. O1, O2, O3, O4, O5 and O6 have 1 Si at 1.62 to 1.67 Å and 3 Fe at 2.02 to 2.25 Å. The shortest Fe–Si distance is 2.70 Å and Si–Si 3.58 Å.", "Formation energy: −1.793 eV per atom, from ferromagnetic bcc Fe (space group Im-3m), Si (space group Fd-3m) and O₂ molecules.", "Magnetism: antiferromagnetic, with no net moment. Spins are parallel out to 3.26 Å, and opposed in all of the Fe1–Fe3 pairs at 3.52 Å and in all at 3.70 Å. The spins form alternating (010) layers, 2.5 Å apart. The moments within atomic spheres, whose radii are about 0.4 of each atom's shortest bond and so grow with it, are Fe3 ±3.19, Fe1 ±3.36, Fe2 ±3.36, O2 ±0.03, O1 ±0.12, O4 ±0.10 μB.", "This is the lowest state found from 30 collinear starts. On the structure to which parallel spins first relaxed, rougher runs with fewer k-points give the states these energies in meV per Fe, by the share of Fe–Fe pairs that are opposed: this order (none at 2.98 Å, none at 3.17 Å, all at 3.65 Å, none at 5.53 Å and all at 5.57 Å), −34; none at 2.98 Å, 1/4 at 3.17 Å, 3/4 at 3.65 Å, half at 5.53 Å and 3/4 at 5.57 Å, −12.8; none at 2.98 Å, half at 3.17 Å, half at 3.65 Å, none at 5.53 Å and half at 5.57 Å, −9.8; none at 2.98 Å, half at 3.17 Å, half at 3.65 Å, all at 5.53 Å and half at 5.57 Å, −6.7; parallel, 0; all at 2.98 Å, half at 3.17 Å, half at 3.65 Å, all at 5.53 Å and half at 5.57 Å, +30. With each relaxed and with the full k-points, this state lies 38 meV per Fe below parallel spins. The list leaves out further states, from −5.2 up.", "Parallel spins gain 21 meV per Fe by a distortion that changes the crystal's symmetry, to which an opposed order led, and the comparison allows for that.", "Band gap (vdW-DF3-opt2): none, or under 0.05 eV, as the valence and conduction bands touch or nearly do. They are at most 0.02 eV apart, and the search goes no further. The density of states at the Fermi level, averaged over about 0.1 eV, is 0.48 per eV per atom."]}, "run_times": {"this_calculation": ["The learned potential PET-OMat, first guess at the structure, which DFT may not use (28 atoms): 15 s on 4 vCPUs (AMD EPYC).", "VASP, vdW-DF3-opt2 single point, 41 runs: from 1.9 min (28 atoms, 48 k-points, light settings) to 18 min (28 atoms, 168 k-points, spin-polarised) on 32 vCPUs, summing to 5.3 h.", "The learned potential PET-OMat, finite-difference Hessian to precondition DFT's relaxation, 6 runs (28 atoms): 5 to 18 s each on 4 vCPUs (AMD EPYC), summing to 65 s.", "VASP, vdW-DF3-opt2 relaxation, 6 runs (28 atoms, 90 k-points, spin-polarised): from 37 min (4 steps) to 86 min (6 steps) on 32 vCPUs, summing to 5.8 h.", "VASP, vdW-DF3-opt2 single point with band energies (28 atoms, 168 k-points, bands at 151 k-points, spin-polarised): 51 min on 32 vCPUs (AMD EPYC).", "Together these used 383 vCPU-hours."]}}